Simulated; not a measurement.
{"material": "amorphous Be₀.₅Lu₀.₅O₀.₇₆N₀.₃₃ on Si", "family": "amorphous insulators on silicon, germanium and other cubic channels", "design": {"channel": "Si", "host": "Be", "guest": "Lu", "share": 0.5, "nitrogen": 0.3}, "what": "one periodic stack of amorphous Be₀.₅Lu₀.₅O₀.₇₆N₀.₃₃ and Si(001), with two interfaces", "formula": "Be33Lu33N25O61Si88", "method": "A stack is periodic, with two abrupt interfaces on Si(001), and has no native oxide, interlayer, hydrogen or fixed charge. The insulator has just enough extra anions to take the electrons of the faces' cut bonds. The insulator was melted and quenched between the faces by the learned potential PET-MAD, with every mass set to 25 u, under restraints that keep the channel whole, its back bonds free of anions, the anions apart and the film unpolarised. Then r²SCAN relaxed it for up to about eight steps at one k-point, with the channel's inner planes held, and lined up the two sides by the potentials at their atoms. The insulator's edges are medians over 6 cells of the glass alone, which PET-MAD quenched and r²SCAN relaxed. They are from PBE0 with 1/ε∞ of exact exchange, in one snapshot of PET-MAD's zero-point and 300 K vibrations. The channel's edges are HSE06's at r²SCAN's lattice, with the valence edge raised as spin–orbit coupling raises r²SCAN's. The code is our DFT code, but for the channel's lattice and spin–orbit shift and the glass's ε∞, which are VASP's.", "check_against_measurements": {"summary": "This method failed its check, against internal photoemission from one group on 12 channels and photoemission from seven groups on silicon. Between channels, a change in the insulator's conduction edge over the channel's valence edge was 0.68 eV off (root mean square), where 0.5 was allowed and predicting no change gives 0.70. A change of insulator was 0.69 eV off for electrons, against 0.64, and 0.87 for holes, against 0.92. Without silica, both were about twice as far off as predicting no change. Against internal photoemission, the conduction edges of insulators other than silica lay 0.5 eV too low on silicon, on average, and 0.5 eV too high on germanium. Barriers for holes were 0.7 eV too high on average, and Al₂O₃'s and HfO₂'s on silicon 0.9 to 2.3 eV too high. Nine of the alloy channels weren't compared, SiGe among them. The channel's gap, which the barrier for electrons subtracts, is unchecked, as are the density, the permittivity and the bonds.", "properties": {}}, "caveats": ["The potential feels no long-range field, and it sets where the ions near the interface end up, and so the interface's dipole. Melting eight pairs again in r²SCAN moved their mean barriers by up to 0.7 eV, and the standard errors leave that out.", "A stack has a gap if r²SCAN gives it over 0.3 eV at its one k-point. The others are averaged in, and the mean is unsound if they are the majority.", "By our own rule, a cell is partly crystallised if its cations' strongest Bragg peak is over half a perfect crystal's. Glassy ones have 0.15 to 0.4 of it, and some lie between.", "The hybrid's gaps of these glasses can miss those of real films by about 2 eV either way. Silica's is 9.9 eV against a measured 8.9 (Afanas'ev and Stesmans, 2000)."], "against_photoemission": "This very pair wasn't compared. In the check's LaLuO₃ on Si, the insulator's conduction edge over the channel's valence edge is 0.12 eV below one group's measured value, and the barrier for holes is 0.21 eV above what follows from that group's gap of the insulator. In the check's Lu₂O₃ on Si, the insulator's conduction edge over the channel's valence edge is 0.32 eV below one group's measured value, and the barrier for holes is 0.57 eV above what follows from that group's gap of the insulator. Nitrogen moves the valence edge, and this design may miss by another amount.", "this_stack": {"electron_barrier_ev": 1.975, "hole_barrier_ev": 1.394, "r2scan_gap_at_one_k_point_ev": 0.044}, "mean_of_all_stacks": {"electron_barrier_ev": 1.691, "hole_barrier_ev": 1.682, "percent_with_a_gap": 50.0}, "partly_crystallised": false, "strongest_bragg_peak_of_the_cations": 0.157, "mean_atom_of_the_channel_faces": {"bonds_to_insulator_anions": 1.875, "bonds_to_insulator_cations": 0.062, "bonds_along_the_face": 0.125, "share_with_under_four_bonds": 0.0}, "largest_force_left_ev_angstrom": 0.126, "quench_ps": 14.4, "structure_from_learned_potential": {"lattice_angstrom": [[10.88, 0.0, 0.0], [0.0, 10.88, 0.0], [0.0, 0.0, 30.335]], "sites_fractional": [["Si", 0.0242, 0.0393, 0.4532], ["Si", 0.238, 0.2339, 0.4464], ["Si", 0.0338, 0.5143, 0.4519], ["Si", 0.2369, 0.7211, 0.4488], ["Si", 0.5147, 0.0356, 0.4546], ["Si", 0.7391, 0.2331, 0.4396], ["Si", 0.5043, 0.5336, 0.4434], ["Si", 0.7226, 0.7282, 0.4533], ["Si", 0.1315, 0.3788, 0.4032], ["Si", 0.3756, 0.1233, 0.4028], ["Si", 0.124, 0.8774, 0.4108], ["Si", 0.3708, 0.6336, 0.3973], ["Si", 0.6207, 0.3819, 0.4036], ["Si", 0.8854, 0.1246, 0.4003], ["Si", 0.6251, 0.883, 0.4101], ["Si", 0.875, 0.6206, 0.4101], ["Si", 0.0047, 0.2562, 0.3577], ["Si", 0.2478, 0.995, 0.3605], ["Si", 0.9973, 0.7523, 0.3632], ["Si", 0.2512, 0.4997, 0.3566], ["Si", 0.4989, 0.2522, 0.3587], ["Si", 0.7507, 0.9981, 0.36], ["Si", 0.5054, 0.7607, 0.3591], ["Si", 0.7533, 0.5026, 0.36], ["Si", 0.125, 0.125, 0.3138], ["Si", 0.375, 0.375, 0.3138], ["Si", 0.125, 0.625, 0.3138], ["Si", 0.375, 0.875, 0.3138], ["Si", 0.625, 0.125, 0.3138], ["Si", 0.875, 0.375, 0.3138], ["Si", 0.625, 0.625, 0.3138], ["Si", 0.875, 0.875, 0.3138], ["Si", 0.0, 0.0, 0.269], ["Si", 0.25, 0.25, 0.269], ["Si", 0.0, 0.5, 0.269], ["Si", 0.25, 0.75, 0.269], ["Si", 0.5, 0.0, 0.269], ["Si", 0.75, 0.25, 0.269], ["Si", 0.5, 0.5, 0.269], ["Si", 0.75, 0.75, 0.269], ["Si", 0.125, 0.375, 0.2242], ["Si", 0.375, 0.125, 0.2242], ["Si", 0.125, 0.875, 0.2242], ["Si", 0.375, 0.625, 0.2242], ["Si", 0.625, 0.375, 0.2242], ["Si", 0.875, 0.125, 0.2242], ["Si", 0.625, 0.875, 0.2242], ["Si", 0.875, 0.625, 0.2242], ["Si", 0.0, 0.25, 0.1793], ["Si", 0.25, 0.0, 0.1793], ["Si", 0.0, 0.75, 0.1793], ["Si", 0.25, 0.5, 0.1793], ["Si", 0.5, 0.25, 0.1793], ["Si", 0.75, 0.0, 0.1793], ["Si", 0.5, 0.75, 0.1793], ["Si", 0.75, 0.5, 0.1793], ["Si", 0.125, 0.125, 0.1345], ["Si", 0.375, 0.375, 0.1345], ["Si", 0.125, 0.625, 0.1345], ["Si", 0.375, 0.875, 0.1345], ["Si", 0.625, 0.125, 0.1345], ["Si", 0.875, 0.375, 0.1345], ["Si", 0.625, 0.625, 0.1345], ["Si", 0.875, 0.875, 0.1345], ["Si", 0.9985, 0.999, 0.0894], ["Si", 0.2501, 0.2546, 0.0889], ["Si", 0.9965, 0.4979, 0.0901], ["Si", 0.2523, 0.7519, 0.0887], ["Si", 0.5027, 0.9919, 0.0905], ["Si", 0.7557, 0.2478, 0.0875], ["Si", 0.4952, 0.5008, 0.0873], ["Si", 0.7453, 0.7535, 0.0894], ["Si", 0.1231, 0.3811, 0.0429], ["Si", 0.3737, 0.1147, 0.0496], ["Si", 0.1184, 0.8702, 0.0448], ["Si", 0.3679, 0.6274, 0.0396], ["Si", 0.6213, 0.3687, 0.0446], ["Si", 0.8813, 0.1189, 0.0405], ["Si", 0.617, 0.8676, 0.041], ["Si", 0.8677, 0.6241, 0.0471], ["Si", 0.0342, 0.2276, 0.997], ["Si", 0.2273, 0.0172, 0.0034], ["Si", 0.0246, 0.7095, 0.0037], ["Si", 0.1901, 0.5572, 0.0001], ["Si", 0.5184, 0.2094, 0.0036], ["Si", 0.7329, 0.0052, 0.9972], ["Si", 0.5067, 0.7277, 0.9883], ["Si", 0.721, 0.5221, 0.0017], ["Lu", 0.2537, 0.2254, 0.821], ["Be", 0.4813, 0.1109, 0.852], ["N", 0.1332, 0.621, 0.471], ["Be", 0.0774, 0.6347, 0.9241], ["O", 0.2116, 0.9422, 0.567], ["Lu", 0.2261, 0.5817, 0.6434], ["O", 0.3019, 0.9621, 0.9602], ["O", 0.6978, 0.3528, 0.7834], ["O", 0.4668, 0.9259, 0.6598], ["Lu", 0.9722, 0.2381, 0.5211], ["O", 0.5919, 0.4249, 0.9017], ["Be", 0.8219, 0.4591, 0.592], ["O", 0.2451, 0.8658, 0.8818], ["N", 0.5733, 0.1474, 0.7422], ["Lu", 0.3684, 0.358, 0.7221], ["Lu", 0.8105, 0.868, 0.7263], ["O", 0.1287, 0.7539, 0.617], ["Lu", 0.339, 0.879, 0.8144], ["O", 0.9292, 0.4461, 0.8912], ["Be", 0.0335, 0.0181, 0.6454], ["Lu", 0.6184, 0.8971, 0.9012], ["Be", 0.1227, 0.7863, 0.8701], ["O", 0.7105, 0.9465, 0.8391], ["N", 0.7044, 0.9871, 0.6791], ["N", 0.6352, 0.1188, 0.9811], ["N", 0.1934, 0.2205, 0.7518], ["Lu", 0.8907, 0.4254, 0.7812], ["Lu", 0.9948, 0.1459, 0.7481], ["O", 0.6099, 0.5792, 0.5554], ["N", 0.1126, 0.6395, 0.8702], ["N", 0.3868, 0.0769, 0.8151], ["Be", 0.6233, 0.8547, 0.8136], ["Lu", 0.939, 0.6669, 0.615], ["O", 0.6842, 0.1549, 0.5572], ["O", 0.4925, 0.0579, 0.8994], ["O", 0.8478, 0.5599, 0.5545], ["N", 0.9033, 0.3311, 0.5812], ["O", 0.7895, 0.2722, 0.4888], ["Be", 0.4929, 0.0143, 0.5565], ["N", 0.1409, 0.1289, 0.8727], ["Be", 0.5529, 0.2315, 0.5684], ["O", 0.4298, 0.4981, 0.4885], ["O", 0.0796, 0.524, 0.5714], ["Lu", 0.2579, 0.061, 0.7172], ["Lu", 0.1172, 0.8022, 0.7187], ["N", 0.9829, 0.7257, 0.9498], ["O", 0.5983, 0.6413, 0.4629], ["N", 0.4426, 0.6519, 0.7656], ["O", 0.7948, 0.1817, 0.886], ["N", 0.5073, 0.7983, 0.8451], ["Be", 0.0835, 0.8804, 0.5837], ["Lu", 0.6317, 0.5586, 0.7505], ["O", 0.0273, 0.8836, 0.8541], ["Be", 0.0796, 0.4644, 0.6959], ["O", 0.3587, 0.3879, 0.7932], ["O", 0.3457, 0.3129, 0.8804], ["O", 0.5741, 0.2169, 0.8459], ["O", 0.6131, 0.6162, 0.9809], ["Lu", 0.3087, 0.8634, 0.6222], ["Be", 0.6679, 0.2175, 0.5113], ["Be", 0.4677, 0.0695, 0.7696], ["Be", 0.7491, 0.249, 0.5926], ["N", 0.1511, 0.137, 0.9801], ["Lu", 0.91, 0.3286, 0.6589], ["O", 0.9767, 0.9673, 0.6021], ["N", 0.1144, 0.3917, 0.6448], ["O", 0.8585, 0.7396, 0.6752], ["Be", 0.9078, 0.4131, 0.9401], ["Be", 0.6176, 0.2961, 0.7439], ["O", 0.8185, 0.5629, 0.7298], ["N", 0.3723, 0.5823, 0.869], ["N", 0.9894, 0.3563, 0.7252], ["Lu", 0.8729, 0.7851, 0.8254], ["Lu", 0.9755, 0.2457, 0.8771], ["Be", 0.0681, 0.3771, 0.5931], ["Be", 0.3188, 0.6793, 0.7405], ["Lu", 0.5106, 0.4021, 0.8361], ["Lu", 0.2673, 0.1109, 0.5356], ["O", 0.4552, 0.0198, 0.5041], ["Lu", 0.7409, 0.1479, 0.8171], ["O", 0.6304, 0.1376, 0.4643], ["Be", 0.5083, 0.6684, 0.815], ["O", 0.6149, 0.5697, 0.8245], ["O", 0.3263, 0.2732, 0.489], ["Be", 0.1139, 0.9898, 0.8684], ["Be", 0.7672, 0.6155, 0.6771], ["Lu", 0.5392, 0.1141, 0.6606], ["O", 0.1505, 0.2548, 0.5668], ["O", 0.9917, 0.4285, 0.495], ["Be", 0.8084, 0.0855, 0.6615], ["Lu", 0.5794, 0.4854, 0.6476], ["N", 0.1319, 0.1426, 0.4739], ["O", 0.6261, 0.3546, 0.593], ["Be", 0.8568, 0.7971, 0.9348], ["O", 0.3167, 0.759, 0.4936], ["O", 0.7738, 0.7661, 0.5871], ["Lu", 0.7476, 0.5532, 0.8843], ["N", 0.2049, 0.5519, 0.944], ["Be", 0.9271, 0.6505, 0.7171], ["O", 0.8101, 0.0535, 0.7557], ["Be", 0.1283, 0.3486, 0.7443], ["Lu", 0.6204, 0.2244, 0.9166], ["Lu", 0.2844, 0.2855, 0.6222], ["Lu", 0.1719, 0.6821, 0.5407], ["O", 0.1655, 0.9702, 0.6624], ["N", 0.5641, 0.3992, 0.711], ["N", 0.4399, 0.2713, 0.961], ["O", 0.2039, 0.4705, 0.729], ["Lu", 0.8632, 0.9032, 0.545], ["O", 0.973, 0.2954, 0.9535], ["Lu", 0.3002, 0.1497, 0.9236], ["Be", 0.445, 0.708, 0.8847], ["O", 0.7758, 0.9132, 0.9548], ["Be", 0.6006, 0.4365, 0.5511], ["O", 0.3762, 0.4476, 0.6441], ["O", 0.1016, 0.9763, 0.7489], ["O", 0.077, 0.4352, 0.8193], ["O", 0.3389, 0.6788, 0.5848], ["Be", 0.0074, 0.5314, 0.8536], ["N", 0.6713, 0.7987, 0.7682], ["O", 0.8801, 0.5879, 0.8293], ["O", 0.3991, 0.9488, 0.7481], ["O", 0.9364, 0.0324, 0.4983], ["N", 0.8057, 0.5066, 0.6411], ["O", 0.3001, 0.7252, 0.6911], ["O", 0.0127, 0.791, 0.5475], ["O", 0.5543, 0.3213, 0.5207], ["O", 0.7546, 0.7619, 0.5049], ["Be", 0.7429, 0.659, 0.5495], ["O", 0.9488, 0.1048, 0.6744], ["O", 0.2183, 0.731, 0.7741], ["N", 0.4364, 0.142, 0.5845], ["O", 0.5188, 0.8777, 0.5724], ["Be", 0.6897, 0.0668, 0.7281], ["O", 0.9201, 0.2324, 0.8084], ["O", 0.9534, 0.7553, 0.7558], ["Be", 0.241, 0.5969, 0.8945], ["Be", 0.9642, 0.4893, 0.5408], ["O", 0.0487, 0.6109, 0.6888], ["N", 0.6166, 0.6708, 0.6774], ["Lu", 0.239, 0.5497, 0.8086], ["Lu", 0.5111, 0.8023, 0.7206], ["O", 0.36, 0.1947, 0.6777], ["Be", 0.4319, 0.3602, 0.4979], ["Lu", 0.4738, 0.7126, 0.5346], ["O", 0.7774, 0.7484, 0.8937], ["O", 0.7929, 0.4774, 0.9571], ["Lu", 0.6415, 0.832, 0.6328], ["Be", 0.334, 0.8638, 0.9265], ["O", 0.7465, 0.2015, 0.6422], ["Lu", 0.4005, 0.4445, 0.929], ["N", 0.4597, 0.7732, 0.9357]]}, "structure_after_r2scan": {"lattice_angstrom": [[10.88, 0.0, 0.0], [0.0, 10.88, 0.0], [0.0, 0.0, 30.335]], "sites_fractional": [["Si", 0.0198, 0.0384, 0.4536], ["Si", 0.237, 0.2308, 0.4469], ["Si", 0.0299, 0.5118, 0.454], ["Si", 0.2338, 0.7191, 0.4484], ["Si", 0.5146, 0.0352, 0.4543], ["Si", 0.7369, 0.2349, 0.4406], ["Si", 0.5023, 0.5317, 0.4426], ["Si", 0.7215, 0.7265, 0.4529], ["Si", 0.1295, 0.378, 0.4044], ["Si", 0.3745, 0.1218, 0.4026], ["Si", 0.1212, 0.8765, 0.4108], ["Si", 0.3689, 0.6327, 0.3966], ["Si", 0.6198, 0.3811, 0.403], ["Si", 0.8827, 0.1253, 0.4007], ["Si", 0.6254, 0.8829, 0.4098], ["Si", 0.8738, 0.6187, 0.4103], ["Si", 0.0043, 0.2557, 0.3581], ["Si", 0.2461, 0.9937, 0.3604], ["Si", 0.9967, 0.75, 0.363], ["Si", 0.2489, 0.4978, 0.3568], ["Si", 0.4982, 0.2504, 0.3586], ["Si", 0.7501, 0.9984, 0.3597], ["Si", 0.5048, 0.7599, 0.359], ["Si", 0.7529, 0.5022, 0.3598], ["Si", 0.125, 0.125, 0.3138], ["Si", 0.375, 0.375, 0.3138], ["Si", 0.125, 0.625, 0.3138], ["Si", 0.375, 0.875, 0.3138], ["Si", 0.625, 0.125, 0.3138], ["Si", 0.875, 0.375, 0.3138], ["Si", 0.625, 0.625, 0.3138], ["Si", 0.875, 0.875, 0.3138], ["Si", 0.0, 0.0, 0.269], ["Si", 0.25, 0.25, 0.269], ["Si", 0.0, 0.5, 0.269], ["Si", 0.25, 0.75, 0.269], ["Si", 0.5, 0.0, 0.269], ["Si", 0.75, 0.25, 0.269], ["Si", 0.5, 0.5, 0.269], ["Si", 0.75, 0.75, 0.269], ["Si", 0.125, 0.375, 0.2242], ["Si", 0.375, 0.125, 0.2242], ["Si", 0.125, 0.875, 0.2242], ["Si", 0.375, 0.625, 0.2242], ["Si", 0.625, 0.375, 0.2242], ["Si", 0.875, 0.125, 0.2242], ["Si", 0.625, 0.875, 0.2242], ["Si", 0.875, 0.625, 0.2242], ["Si", 0.0, 0.25, 0.1793], ["Si", 0.25, 0.0, 0.1793], ["Si", 0.0, 0.75, 0.1793], ["Si", 0.25, 0.5, 0.1793], ["Si", 0.5, 0.25, 0.1793], ["Si", 0.75, 0.0, 0.1793], ["Si", 0.5, 0.75, 0.1793], ["Si", 0.75, 0.5, 0.1793], ["Si", 0.125, 0.125, 0.1345], ["Si", 0.375, 0.375, 0.1345], ["Si", 0.125, 0.625, 0.1345], ["Si", 0.375, 0.875, 0.1345], ["Si", 0.625, 0.125, 0.1345], ["Si", 0.875, 0.375, 0.1345], ["Si", 0.625, 0.625, 0.1345], ["Si", 0.875, 0.875, 0.1345], ["Si", 0.0009, 0.9973, 0.0894], ["Si", 0.2513, 0.2539, 0.0891], ["Si", 0.9984, 0.4965, 0.0897], ["Si", 0.2543, 0.7503, 0.0887], ["Si", 0.5057, 0.9906, 0.0906], ["Si", 0.758, 0.2454, 0.0879], ["Si", 0.4975, 0.499, 0.0873], ["Si", 0.7485, 0.751, 0.0892], ["Si", 0.1277, 0.3818, 0.0428], ["Si", 0.3748, 0.1133, 0.0505], ["Si", 0.1206, 0.8675, 0.0448], ["Si", 0.3719, 0.6259, 0.0399], ["Si", 0.6264, 0.3681, 0.0448], ["Si", 0.8845, 0.1191, 0.0411], ["Si", 0.6204, 0.8657, 0.0414], ["Si", 0.8723, 0.6236, 0.0462], ["Si", 0.0373, 0.228, 0.9982], ["Si", 0.2296, 0.0152, 0.0039], ["Si", 0.0304, 0.7071, 0.0018], ["Si", 0.1977, 0.5552, 0.9987], ["Si", 0.5227, 0.2068, 0.0045], ["Si", 0.7395, 0.0024, 0.9981], ["Si", 0.5117, 0.7264, 0.9893], ["Si", 0.7267, 0.5211, 0.0004], ["Lu", 0.2611, 0.2189, 0.8232], ["Be", 0.4852, 0.1027, 0.8543], ["N", 0.1292, 0.6209, 0.4702], ["Be", 0.0873, 0.6295, 0.9217], ["O", 0.2115, 0.929, 0.5653], ["Lu", 0.2271, 0.5756, 0.6411], ["O", 0.3003, 0.9601, 0.9602], ["O", 0.6892, 0.3464, 0.7838], ["O", 0.4715, 0.9224, 0.6604], ["Lu", 0.976, 0.2375, 0.523], ["O", 0.5989, 0.4207, 0.902], ["Be", 0.8011, 0.4565, 0.5938], ["O", 0.2495, 0.8622, 0.8815], ["N", 0.5658, 0.1427, 0.7405], ["Lu", 0.3571, 0.3467, 0.724], ["Lu", 0.845, 0.8894, 0.7265], ["O", 0.1234, 0.7572, 0.621], ["Lu", 0.3535, 0.8672, 0.8145], ["O", 0.9448, 0.4407, 0.8902], ["Be", 0.0342, 0.0293, 0.6433], ["Lu", 0.626, 0.8969, 0.9036], ["Be", 0.1284, 0.78, 0.8678], ["O", 0.7165, 0.9547, 0.8432], ["N", 0.7078, 0.9857, 0.6806], ["N", 0.6391, 0.1153, 0.9833], ["N", 0.1894, 0.2193, 0.7553], ["Lu", 0.8797, 0.4256, 0.7817], ["Lu", 0.991, 0.1577, 0.7477], ["O", 0.6059, 0.585, 0.5516], ["N", 0.1236, 0.632, 0.8676], ["N", 0.3921, 0.0691, 0.8167], ["Be", 0.6376, 0.8597, 0.8164], ["Lu", 0.9328, 0.6612, 0.6172], ["O", 0.6772, 0.1585, 0.558], ["O", 0.4938, 0.0552, 0.9023], ["O", 0.8423, 0.5588, 0.5564], ["N", 0.9116, 0.3382, 0.5816], ["O", 0.787, 0.2757, 0.4897], ["Be", 0.4855, 0.0023, 0.5564], ["N", 0.1488, 0.1219, 0.8746], ["Be", 0.5383, 0.2092, 0.5628], ["O", 0.4266, 0.493, 0.4866], ["O", 0.0791, 0.5233, 0.5738], ["Lu", 0.2443, 0.0575, 0.7173], ["Lu", 0.1169, 0.7833, 0.7158], ["N", 0.9923, 0.7216, 0.9474], ["O", 0.5975, 0.6393, 0.4604], ["N", 0.4513, 0.6734, 0.7686], ["O", 0.799, 0.1783, 0.8889], ["N", 0.5237, 0.7981, 0.8477], ["Be", 0.0821, 0.8757, 0.5861], ["Lu", 0.6217, 0.5565, 0.7505], ["O", 0.0356, 0.8786, 0.852], ["Be", 0.0857, 0.4571, 0.6988], ["O", 0.3667, 0.386, 0.7939], ["O", 0.3497, 0.3122, 0.8815], ["O", 0.5768, 0.2095, 0.8481], ["O", 0.618, 0.6149, 0.9806], ["Lu", 0.3091, 0.8616, 0.624], ["Be", 0.6686, 0.2232, 0.5127], ["Be", 0.462, 0.0669, 0.7692], ["Be", 0.7423, 0.2539, 0.5931], ["N", 0.154, 0.1369, 0.982], ["Lu", 0.9107, 0.3334, 0.66], ["O", 0.9762, 0.9708, 0.6013], ["N", 0.1188, 0.3874, 0.6467], ["O", 0.8579, 0.7416, 0.6776], ["Be", 0.9175, 0.4135, 0.9392], ["Be", 0.6098, 0.2912, 0.7439], ["O", 0.8104, 0.5621, 0.7318], ["N", 0.386, 0.5882, 0.8667], ["N", 0.9883, 0.3587, 0.7272], ["Lu", 0.8768, 0.7786, 0.8231], ["Lu", 0.9801, 0.2366, 0.8797], ["Be", 0.0666, 0.3788, 0.5954], ["Be", 0.3317, 0.6963, 0.7395], ["Lu", 0.5211, 0.3954, 0.8357], ["Lu", 0.2615, 0.1005, 0.5359], ["O", 0.4562, 0.0108, 0.5034], ["Lu", 0.7443, 0.146, 0.8192], ["O", 0.6264, 0.1413, 0.4647], ["Be", 0.5099, 0.6625, 0.8206], ["O", 0.6225, 0.5659, 0.8248], ["O", 0.3255, 0.2674, 0.4893], ["Be", 0.1276, 0.979, 0.8695], ["Be", 0.7644, 0.616, 0.6804], ["Lu", 0.5363, 0.1093, 0.6628], ["O", 0.1506, 0.2449, 0.5665], ["O", 0.9902, 0.4274, 0.4972], ["Be", 0.804, 0.0917, 0.661], ["Lu", 0.5803, 0.483, 0.6487], ["N", 0.1304, 0.1386, 0.4728], ["O", 0.6674, 0.3818, 0.5893], ["Be", 0.8642, 0.794, 0.9343], ["O", 0.3135, 0.7567, 0.4926], ["O", 0.7702, 0.7655, 0.5873], ["Lu", 0.7549, 0.5515, 0.8843], ["N", 0.2163, 0.5519, 0.9424], ["Be", 0.9226, 0.646, 0.719], ["O", 0.8086, 0.0725, 0.7553], ["Be", 0.1194, 0.3636, 0.7588], ["Lu", 0.6256, 0.2226, 0.9177], ["Lu", 0.2806, 0.2779, 0.6224], ["Lu", 0.1663, 0.6812, 0.5411], ["O", 0.1715, 0.9901, 0.6558], ["N", 0.5539, 0.3959, 0.7114], ["N", 0.4446, 0.2721, 0.9629], ["O", 0.2058, 0.4707, 0.7325], ["Lu", 0.8622, 0.9017, 0.5462], ["O", 0.9769, 0.2942, 0.9545], ["Lu", 0.306, 0.1493, 0.9252], ["Be", 0.4563, 0.7106, 0.8867], ["O", 0.7848, 0.9115, 0.9563], ["Be", 0.6055, 0.4429, 0.55], ["O", 0.379, 0.4415, 0.6365], ["O", 0.0623, 0.9684, 0.7355], ["O", 0.0866, 0.4339, 0.8109], ["O", 0.3318, 0.6756, 0.5841], ["Be", 0.0171, 0.5258, 0.8509], ["N", 0.7002, 0.818, 0.7707], ["O", 0.8877, 0.5821, 0.8299], ["O", 0.3918, 0.9485, 0.7469], ["O", 0.9325, 0.0326, 0.4985], ["N", 0.8061, 0.5099, 0.6441], ["O", 0.2999, 0.7205, 0.6892], ["O", 0.0101, 0.7894, 0.5488], ["O", 0.5453, 0.3205, 0.5252], ["O", 0.7549, 0.7615, 0.5039], ["Be", 0.7405, 0.6593, 0.5493], ["O", 0.9447, 0.1156, 0.6713], ["O", 0.2248, 0.7366, 0.7724], ["N", 0.4287, 0.1305, 0.5829], ["O", 0.5152, 0.8725, 0.5739], ["Be", 0.6879, 0.0666, 0.7289], ["O", 0.9215, 0.236, 0.8111], ["O", 0.959, 0.7424, 0.7571], ["Be", 0.2537, 0.5971, 0.8923], ["Be", 0.9545, 0.4769, 0.5462], ["O", 0.0459, 0.6029, 0.6897], ["N", 0.6133, 0.6678, 0.6798], ["Lu", 0.2504, 0.5536, 0.8057], ["Lu", 0.5383, 0.8196, 0.7256], ["O", 0.3533, 0.187, 0.6784], ["Be", 0.4272, 0.358, 0.4993], ["Lu", 0.4669, 0.7142, 0.5354], ["O", 0.7818, 0.7448, 0.8948], ["O", 0.8013, 0.4787, 0.9559], ["Lu", 0.6436, 0.8275, 0.6353], ["Be", 0.3376, 0.8624, 0.9269], ["O", 0.736, 0.205, 0.6421], ["Lu", 0.4084, 0.4434, 0.9288], ["N", 0.4633, 0.7736, 0.9375]]}, "definitions": "The barrier for holes is the channel's valence edge less the insulator's, and that for electrons is the insulator's conduction edge less the channel's. By our own rule, the glass's valence edge passes over one filled level for every 20 anions, which in oxides usually puts it 0.2 to 0.7 eV under the highest, and with nitrogen can put it further. Its conduction edge passes over up to as many empty levels that are spread over fewer than ten atoms.", "run_times": ["r²SCAN and HSE06 on the channel's crystal in our DFT code (8 atoms): 26 s on 16 vCPUs (Intel Xeon).", "melt, quench and vibrations of the glass with PET-MAD, 6 runs (121 atoms): 2,492 to 4,053 s each on 4 vCPUs (AMD EPYC).", "r²SCAN relaxation of the glass in our DFT code, 6 runs (121 atoms): 238 to 1,007 s each on 16 vCPUs (AMD EPYC, Intel Xeon).", "levels of the glass in our DFT code, once with HSE06 and twice with dielectric-dependent PBE0, 6 runs (121 atoms): 530 to 794 s each on 16 vCPUs (AMD EPYC, Intel Xeon).", "melt and quench of the insulator on the channel with PET-MAD, 10 runs (240 atoms): 681 to 1,576 s each on 16 vCPUs (AMD EPYC, Intel Xeon).", "r²SCAN relaxation of the stack in our DFT code, 10 runs (240 atoms): 135 to 484 s each on 16 vCPUs (AMD EPYC, Intel Xeon)."]}